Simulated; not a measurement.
{"material": "A free film of polar orthorhombic (Pca2₁) HfO2 with (100) faces, 6 layers of cations thick, at its crystal's own lattice, with 1 × (HF taken up) on each face of the cell", "series": ["A free film of polar orthorhombic (Pca2₁) HfO2 with (100) faces, 6 layers of cations thick, at its crystal's own lattice, with both faces ended alike. What changes is the ending.", "A free film of HfO2 with faces that come from the fluorite cube's {100}, 6 layers of cations thick, at its crystal's own lattice, with 1 × (HF taken up) on each face of the cell. What changes is the phase and its face.", "A free film of a compound in the phase polar orthorhombic (Pca2₁) with (100) faces, 6 layers of cations thick, at its crystal's own lattice, with 1 × (HF taken up) on each face of the cell. What changes is the compound.", "A free film of polar orthorhombic (Pca2₁) HfO2 with (100) faces, 6 layers of cations thick, at its crystal's own lattice, with n × (HF taken up) on each face of the cell. What changes is the number n."], "method": "Plane-wave PAW DFT in VASP 6.6.1, with static nuclei and a 600 eV cutoff, on a neutral periodic film of Hf12O24F2H2 with 14 Å of vacuum and a dipole correction. It was cut from the crystal's r²SCAN+rVV10 structure (indexed on a cell of 5.225, 5.015 and 5.038 Å at 90.0°, 90.0° and 90.0°), with a face of 5.015 × 5.038 Å at 90.0°. Energies are on a 2×2 k-mesh that is shifted off Γ. Levels are on a 2×2 one with Γ, which can miss a band's edge, and so are HSE06's energies, as differences from r²SCAN+rVV10's. One-shot HSE06 is HSE06's energy and levels on r²SCAN+rVV10's orbitals, without self-consistency. There is no vibrational energy, substrate or electrode. The learned potential PET-MAD, with an electrostatic term of ours, relaxed 580 arrangements of a face on 2 cuts of the crystal, with the inside held, and then 31 whole films. With its steps, r²SCAN+rVV10 relaxed 3 structures, and this is the lowest that keeps the phase. The others ended +0.08 and +0.15 eV from it. No larger cell was searched, and no other phase unless the film fell into it. Every atom was free, with no symmetry. The other functionals' values are single points on that structure and on its crystal's. By our own marks, a film keeps its phase if at most a twentieth of its middle layers' bonds break, as few are new, and as vectors they lie within 0.35 Å of the crystal's on average. A bond that moves by over 1.2 Å counts as broken.", "known_errors": ["We have no measured energy for this sort of ending.", "The crystals' ionisation energies in HSE06, one-shot or self-consistent, against 9 from photoemission on oxides and GaN: 7% off on average (our mark is 10%), and 3 are too large in size; the changes between them are 71% off (mark 50%), and 24 of 27 go the right way. This missed our marks.", "A search with twice the effort, from another seed, found a lower form, by over 0.02 J/m², in 3 of 34 films with an ending or moved ions that keep their phase. The largest gain was 0.09 J/m², or 8% of their mean surface energy.", "The records give the forms so found, but a film with no such start may have missed as much.", "With hydrogen on the faces, the levels depend on which of several nearly tied arrangements is lowest. In 33 of our first 94 watered films with several forms, those within 0.1 eV of each other differed by over 0.5 eV in the vacuum's step, and by up to 1.9 eV, or 30% of an ionisation energy.", "In PBEsol, Quantum ESPRESSO's energies for each area differ from VASP's by 1.1% on average, in 82 of our bare films.", "On average over the 348 of our bare HfO2 films that had both, one-shot HSE06 differs from self-consistent HSE06 by 0.3% in the energy for each area, +0.05 eV (+0.6%) in the ionisation energy and +0.13 eV (+2.5%) in the gap.", "Another code, our DFT code, with its own PAW files, puts the polar, antipolar and tetragonal crystals' r²SCAN+rVV10 energies over the monoclinic's within 2.1 meV per cation of VASP's, and within 3.5%."], "doubts": ["Some of these results are doubtful; see the notes after them."], "thickness_at_the_crystal's_density_nm": 1.57, "r²SCAN+rVV10_phase": "Of the 42 bonds that its middle has as cut, it has broken 0, and it has made 0 new. As vectors they lie 0.03 Å from the crystal's. The coordination there is 6.8. So it keeps its phase.", "energies": {"about": "The film's energy over that of its crystal and the gases, for the area of its two faces, so it's their mean. The cell takes up 2 HF, as free molecules at 0 K.", "surface_energy_J_per_m2": {"r²SCAN+rVV10": 0.306, "r²SCAN": 0.124, "PBEsol": 0.12, "LDA": 0.096, "one-shot HSE06": 0.122, "HSE06": 0.118, "spread_as_percent_of_the_main_value": 69}, "the_compound's_usual_phase": "monoclinic (P2₁/c)", "the_film's_energy_over_that_phase's_crystal_and_the_gases_meV_per_cation": {"r²SCAN+rVV10": 125.2, "r²SCAN": 94.3, "PBEsol": 91.6, "LDA": 73.9, "one-shot HSE06": 104.0, "HSE06": 103.6}, "its_own_crystal's_part_of_that_meV_per_cation": {"r²SCAN+rVV10": 44.8, "r²SCAN": 61.7, "PBEsol": 60.0, "LDA": 48.6, "one-shot HSE06": 71.9, "HSE06": 72.4}, "coverage": "3.96 × (HF taken up) per nm²", "energy_of_the_change_from_the_bare_film_eV": {"for": "each (HF taken up)", "r²SCAN+rVV10": -2.65, "r²SCAN": -2.488, "PBEsol": -2.386, "LDA": -2.863, "one-shot HSE06": -2.222, "HSE06": -2.217, "methods_agree_on_the_sign": "yes"}}, "r²SCAN+rVV10_stress": {"about": "The film's stress beyond its crystal's, as the mean of its two faces. It's positive where a face would shrink, and x is along the cell's first axis.", "surface_stress_N_per_m": {"xx": 0.23, "yy": 0.06, "xy": -2.28}}, "r²SCAN+rVV10_polarisation": {"cations'_mean_shift_against_the_anions_along_x_y_and_the_normal_A": {"in_the_crystal": [0.0, -0.287, 0.0], "in_the_film's_middle": [0.002, -0.28, 0.0]}, "about_that_shift": "The film's is the crystal's, plus the mean change in each middle cation's offset from the centre of the 8 anions that are its nearest in the unstrained crystal.", "that_shift_in_the_middle_along_the_crystal's_as_percent_of_it": 97}, "levels_eV": {"the_top's_vacuum_over_the_bottom's": {"r²SCAN+rVV10": 0.0, "r²SCAN": 0.0, "PBEsol": 0.0, "LDA": 0.0, "HSE06": 0.0}, "about_the_edges": "Against the vacuum beside each face. The film's own edges are its last filled and first empty levels, wherever in the film they lie. The crystal's edges are those of the bulk, placed by the mean potential at the middle layers' cations, so they leave out surface states and confinement.", "the_film's_own_edges": {"r²SCAN+rVV10": {"top": {"ionisation_energy": 8.0, "electron_affinity": 3.05}, "bottom": {"ionisation_energy": 8.0, "electron_affinity": 3.05}, "gap": 4.94}, "one-shot HSE06": {"top": {"ionisation_energy": 8.79, "electron_affinity": 2.56}, "bottom": {"ionisation_energy": 8.79, "electron_affinity": 2.56}, "gap": 6.23}, "HSE06": {"top": {"ionisation_energy": 8.78, "electron_affinity": 2.67}, "bottom": {"ionisation_energy": 8.79, "electron_affinity": 2.67}, "gap": 6.12}}, "the_crystal's_edges": {"r²SCAN+rVV10": {"top": {"ionisation_energy": 8.08, "electron_affinity": 3.09}, "bottom": {"ionisation_energy": 8.08, "electron_affinity": 3.09}, "gap": 4.99}, "one-shot HSE06": {"top": {"ionisation_energy": 8.83, "electron_affinity": 2.59}, "bottom": {"ionisation_energy": 8.83, "electron_affinity": 2.59}, "gap": 6.24}, "HSE06": {"top": {"ionisation_energy": 8.85, "electron_affinity": 2.7}, "bottom": {"ionisation_energy": 8.85, "electron_affinity": 2.7}, "gap": 6.15}}, "change_in_the_crystal's_ionisation_energy_from_the_bare_film_as_the_faces'_mean": {"r²SCAN+rVV10": 0.04, "one-shot HSE06": 0.03, "HSE06": 0.06, "methods_agree_on_the_sign": "too close to tell"}}, "r²SCAN+rVV10_structure": {"about": "Coordinations are Hoppe's effective ones, with their weighted bond lengths. An anion's charge is Bader's, with its hydrogens'. A face's anions are those down to 1.2 Å under its outer layer of cations.", "space_group_within_0.05_A": "Pc", "its_cut_leaves_two_like_faces": true, "the_crystal": {"coordination": 6.8, "bond_A": 2.131, "bader_charge_e": 2.66, "anions": ["4 O on 3 cations at 2.10 Å, -1.32 e", "4 O on 4 cations at 2.17 Å, -1.34 e"]}, "layers_of_cations_from_the_top": {"coordination": [6.2, 6.7, 6.8, 6.8, 6.7, 6.2], "bond_A": [2.096, 2.126, 2.129, 2.129, 2.126, 2.096], "bader_charge_e": [2.66, 2.66, 2.66, 2.66, 2.66, 2.66]}, "spacings_between_them_A": [2.62, 2.62, 2.618, 2.62, 2.62], "their_changes_from_the_crystal's_percent": [0.3, 0.3, 0.2, 0.3, 0.3], "each_face's_anions_and_any_foreign_ones_inside": {"top": ["1 F on 2 cations at 2.10 Å, -0.74 e", "1 O on 2 cations at 1.99 Å, -1.23 e", "1 O on 3 cations at 2.12 Å, -1.34 e", "1 OH on 2 cations at 2.15 Å, -0.68 e"], "bottom": ["1 F on 2 cations at 2.10 Å, -0.74 e", "1 O on 2 cations at 1.99 Å, -1.23 e", "1 O on 3 cations at 2.12 Å, -1.34 e", "1 OH on 2 cations at 2.15 Å, -0.68 e"]}, "cell_A": [[5.015, 0.0, 0.0], [0.0, 5.038, 0.0], [0.0, 0.0, 29.5]], "fractional_positions": {"F": "0.5632 0.4577 0.7620; 0.5630 0.9577 0.2380", "H": "0.1867 0.7184 0.7614; 0.1866 0.2185 0.2386", "O": "0.4355 0.9543 0.7571; 0.0514 0.5898 0.7506; 0.9189 0.1069 0.7040; 0.4521 0.5080 0.6795; 0.4637 0.0083 0.6714; 0.9281 0.6103 0.6587; 0.0669 0.1116 0.6106; 0.5378 0.4981 0.5919; 0.5344 0.9988 0.5847; 0.0662 0.6093 0.5684; 0.9267 0.1095 0.5209; 0.4568 0.4986 0.5035; 0.4568 0.9986 0.4966; 0.9267 0.6095 0.4791; 0.0661 0.1093 0.4316; 0.5343 0.4988 0.4153; 0.5377 0.9981 0.4081; 0.0667 0.6116 0.3894; 0.9279 0.1103 0.3413; 0.4636 0.5083 0.3286; 0.4520 0.0079 0.3205; 0.9187 0.6069 0.2960; 0.0512 0.0898 0.2494; 0.4352 0.4542 0.2429", "Hf": "0.2711 0.2519 0.7249; 0.7067 0.7577 0.7192; 0.7343 0.2578 0.6392; 0.2625 0.7495 0.6272; 0.2649 0.2484 0.5502; 0.7288 0.7491 0.5386; 0.7288 0.2491 0.4614; 0.2649 0.7484 0.4498; 0.2624 0.2495 0.3728; 0.7342 0.7578 0.3608; 0.7065 0.2576 0.2808; 0.2709 0.7519 0.2751"}}, "notes_on_the_results": {"doubts": ["The bare film that its change counts from is only metastable, 0.06 J/m² over one that has left the phase, in r²SCAN+rVV10."]}, "run_times": ["a crystal's r²SCAN+rVV10 relaxation in VASP, with steps from PET-MAD (12 atoms): 430 s on 8 vCPUs (AMD EPYC).", "a search of the faces with the learned potential PET-MAD, 6 runs (36 to 40 atoms): 100 to 260 s each on 16 vCPUs (AMD EPYC, Intel Xeon).", "a film's r²SCAN+rVV10 relaxation in VASP, with steps from PET-MAD, 5 runs (36 to 40 atoms): 474 to 973 s each on 16 vCPUs (AMD EPYC, Intel Xeon).", "relaxations with the learned potential PET-MAD, 4 runs (36 to 40 atoms): 16 to 57 s each on 8 vCPUs (AMD EPYC, Intel Xeon).", "a film's single points in VASP, in r²SCAN+rVV10, r²SCAN, PBEsol and the LDA, with Bader's charges by critic2, 2 runs (36 to 40 atoms): 396 to 510 s each on 16 vCPUs (AMD EPYC, Intel Xeon).", "a film's one-shot HSE06 single point in VASP, after one in r²SCAN+rVV10, 2 runs (36 to 40 atoms): 387 to 398 s each on 16 vCPUs (AMD EPYC).", "a film's HSE06 single point in VASP, after one in r²SCAN+rVV10, 2 runs (36 to 40 atoms): 1,683 to 2,740 s each on 32 vCPUs (AMD EPYC, Intel Xeon).", "a crystal's single points in VASP, in r²SCAN+rVV10, r²SCAN, PBEsol and the LDA, with Bader's charges by critic2, 2 runs (12 atoms): 174 to 257 s each on 8 vCPUs (AMD EPYC).", "a crystal's one-shot HSE06 single point in VASP, after one in r²SCAN+rVV10, 3 runs (12 atoms): 95 to 135 s each on 8 vCPUs (AMD EPYC).", "a crystal's HSE06 single point in VASP, after one in r²SCAN+rVV10 (12 atoms): 544 s on 16 vCPUs (AMD EPYC).", "a crystal's HSE06 single point in VASP, after one in r²SCAN+rVV10, 2 runs (12 atoms): 583 to 599 s each on 32 vCPUs (AMD EPYC).", "a crystal's r²SCAN+rVV10 relaxation in VASP, with steps from PET-MAD (12 atoms): 473 s on 16 vCPUs (AMD EPYC).", "a crystal's single points in VASP, in r²SCAN+rVV10, r²SCAN, PBEsol and the LDA, with Bader's charges by critic2 (12 atoms): 176 s on 16 vCPUs (AMD EPYC).", "a molecule's r²SCAN+rVV10 relaxation in VASP, and its single points in the other functionals (2 atoms): 496 s on 16 vCPUs (AMD EPYC)."]}